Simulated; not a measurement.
{"formula": "CoSn2V3(PO4)6", "space_group": "P1", "property": "effective masses", "method": {"name": "r²SCAN+U without spin–orbit coupling or phonons, as the bare bands' conductivity masses, averaged over each edge's carriers at 300 K", "program": "The DFT code and BoltzTraP2 26.3.1"}, "notes": ["A carrier's mass is the harmonic mean over directions.", "The distance to the next band is the least at one k-point, among the states within 0.1 eV of the edge.", "A density-of-states mass is that of one band with both spins which would hold as many carriers.", "The moments are held in their order, which a real crystal may have lost at 300 K. Another order, even of nearly the same energy, can halve or double a heavy mass.", "Values are capped at 50 mₑ. A heavier mass is only rough, and the interpolation's noise can make it far too light.", "These masses can depend strongly on the U, and with the same U two codes differed by a quarter in one of our tests. Real carriers in such a crystal may hop as small polarons, which are left out.", "Coordinates of k are in the reciprocal axes of the conventional cell.", "The remaining notes are on the crystal's structure and ground state.", "In our tests on oxides, the gap in r²SCAN with a U missed measured ones by 0.5 eV on average, and was about as often too wide as too narrow.", "r²SCAN+U can choose the wrong magnetic order, or give one to a crystal that really has none.", "With a U, an order of the d orbitals can distort a crystal far more than it really does."], "caution": "Some of these results are doubtful; see the notes after them.", "structure": {"cell": {"a": 8.246, "b": 8.283, "c": 9.04, "alpha": 117, "beta": 90.33, "gamma": 119.73}, "sites": [["Co", "1a", 0, 0, 0], ["Sn", "1a", 0.1412, 0.2705, 0.3983], ["Sn", "1a", 0.6866, 0.3466, 0.017], ["V", "1a", 0.3063, 0.6125, 0.9123], ["V", "1a", 0.5209, 0.0242, 0.5324], ["V", "1a", 0.8117, 0.6165, 0.4338], ["P", "1a", 0.1277, 0.8078, 0.2226], ["P", "1a", 0.2069, 0.8262, 0.726], ["P", "1a", 0.4183, 0.5381, 0.2197], ["P", "1a", 0.6219, 0.5221, 0.7227], ["P", "1a", 0.6921, 0.1009, 0.2219], ["P", "1a", 0.9153, 0.1065, 0.7224], ["O", "1a", 0.0308, 0.6697, 0.5561], ["O", "1a", 0.1178, 0.3034, 0.7623], ["O", "1a", 0.1355, 0.6399, 0.0611], ["O", "1a", 0.143, 0.99, 0.2029], ["O", "1a", 0.1982, 0.0056, 0.8692], ["O", "1a", 0.201, 0.6701, 0.7813], ["O", "1a", 0.2162, 0.3502, 0.1983], ["O", "1a", 0.2809, 0.9123, 0.3889], ["O", "1a", 0.3944, 0.9156, 0.6771], ["O", "1a", 0.4154, 0.5597, 0.0601], ["O", "1a", 0.4784, 0.5875, 0.7698], ["O", "1a", 0.484, 0.7452, 0.3899], ["O", "1a", 0.5125, 0.9284, 0.0641], ["O", "1a", 0.5303, 0.287, 0.6761], ["O", "1a", 0.5704, 0.4825, 0.2332], ["O", "1a", 0.6482, 0.5219, 0.5463], ["O", "1a", 0.6549, 0.1302, 0.3926], ["O", "1a", 0.7606, 0.141, 0.6686], ["O", "1a", 0.7671, 0.3252, 0.2395], ["O", "1a", 0.8167, 0.6718, 0.8597], ["O", "1a", 0.8586, 0.0628, 0.2005], ["O", "1a", 0.8773, 0.0756, 0.8732], ["O", "1a", 0.8893, 0.9073, 0.5578], ["O", "1a", 0.9253, 0.6794, 0.2472]], "relaxed_in": "r²SCAN+U (U = 2.3 eV on Co and 1 eV on V)", "starting_structure": "a calculated one from the Alexandria database"}, "values": {"electron_mass_mₑ": 37, "electron_masses_by_direction_mₑ": {"at 15° from [101]": 18, "at 13° from [10−1]": "over 50", "at 19° from the normal to the ac plane": "over 50"}, "electron_density_of_states_mass_mₑ": 10, "effective_density_of_conduction_states_at_300_K_per_cm3": 8.4e+20, "conduction_bottom_at": "near k = (0.14, 0.07, −0.15)", "distance_to_the_next_conduction_band_of_its_spin_eV": 0.01, "distance_to_the_conduction_bottom_of_the_other_spin_eV": 0.83, "hole_mass_mₑ": 11, "hole_masses_by_direction_mₑ": {"at 7° from [10−1]": 4.8, "at 10° from the normal to the ac plane": 18, "at 13° from [1−11]": "over 50"}, "hole_density_of_states_mass_mₑ": 5.6, "effective_density_of_valence_states_at_300_K_per_cm3": 3.3e+20, "valence_top_at": "zone-boundary point k = (0.5, −0.5, 0.5)", "distance_to_the_next_valence_band_of_its_spin_eV": 0.11, "distance_to_the_valence_top_of_the_other_spin_eV": 0.29}, "ground_state": {"method": "r²SCAN+U", "program": "dft", "energy_above_hull_meV_per_atom": 76, "magnetic_order": "ferromagnetic", "kind_of_order_is_decided_in_this_method": false}, "notes_on_the_results": {"notes": ["Electrons, whose edge lies at a point near k = (0.14, 0.07, −0.15): 17.8 mₑ at 15° from [101], 74 at 13° from [10−1] and 88 at 19° from the normal to the ac plane, with a harmonic mean of 37.1. Their density-of-states mass, that of one band with both spins which would hold as many carriers as all their valleys do, is 10.4 mₑ. At the edge's own wavevector, the next band of its spin lies 0.09 eV higher. Among the states within 0.1 eV of the edge, that vertical distance falls to about 0.01 eV. The other spin's edge lies about 0.83 eV higher.", "Holes, whose edge lies at the zone-boundary point k = (0.5, −0.5, 0.5): 4.76 mₑ at 7° from [10−1], 18.0 at 10° from the normal to the ac plane and 57 at 13° from [1−11], with a harmonic mean of 10.6. Their density-of-states mass, that of one band with both spins which would hold as many carriers as all their valleys do, is 5.56 mₑ. At the edge's own wavevector, the next band of its spin lies 0.20 eV lower. Among the states within 0.1 eV of the edge, that vertical distance falls to about 0.11 eV. The other spin's edge lies about 0.29 eV lower.", "HSE06 puts the valence top at zone-boundary point k = (0, 0, 0.5), so the holes' masses may differ from these.", "The gap of these bands, 0.87 eV, is well under HSE06's, 2.03, but HSE06 can overstate the gaps of such compounds, so either may be the nearer.", "The remaining notes are on the crystal's structure and ground state.", "The crystal's relaxation began in space group R3 with 36 atoms in the primitive cell, and didn't keep that symmetry.", "The magnetic order is undecided, since the lowest states are too close to rank with confidence."], "on_the_method": {"known_error": "We have no test on magnets or on bands as narrow as its electrons' and holes', whose masses depend strongly on the functional and the U, and whose real carriers often hop as small polarons."}}, "run_times": {"this_property": ["r²SCAN+U single point with band energies, 5 runs (36 atoms, 80 k-points, spin-polarised): from 72 s (bands at 1 k-point) to 4.3 min (bands at 320 k-points) on 16 vCPUs (AMD EPYC), summing to 15 min.", "BoltzTraP2, band interpolation and Boltzmann transport (36 atoms, 10 bands, 287 irreducible k-points): 4 s on 4 vCPUs (AMD EPYC).", "Together these used 4.0 vCPU-hours."]}}